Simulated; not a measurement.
{"formula": "MoMnP", "space_group": "Pnma", "property": "relaxed structure and formation energy", "method": {"name": "r²SCAN", "program": "dft", "known_error": "On magnetic metals in our tests, it missed measured formation enthalpies by 0.08 eV per atom and volumes by 2% on average. Its competing phases and elements may have used any of our builds. Put on one zero, their energies agreed within 0.13 meV per atom in nine of ten, but about one magnetic run in fifty ended in another state."}, "notes": ["A learned potential took the relaxation's first steps, and DFT finished it. No distortion of lower symmetry was looked for, except any that an order of spins or orbitals brings, so the crystal may be unstable against one.", "The hull is built from a list of measured and predicted phases of these elements, in the same method. Most of those were relaxed by a learned potential and then loosely by DFT, which in a few left the potential's cell as it was.", "In our tests the cohesive energies of 22 transition metals missed by 0.4 eV per atom on average, and a compound carries its elements' errors in proportion.", "The states at the Fermi level are averaged over about 0.1 eV.", "The formation energy is relative to bcc Mo, antiferromagnetic δ-Mn (lower in r²SCAN than its usual form) and black P (measured enthalpies usually start from red P or else from white P, which lies higher).", "r²SCAN can give a metal moments that are too large, or that the real one lacks, and can choose the wrong order."], "values": {"formation_energy_eV_per_atom": -0.504, "energy_above_hull_meV_per_atom": 9, "cohesive_energy_eV_per_atom": 4.59, "band_gap_eV": 0.0, "states_at_fermi_level_per_eV_per_atom": 0.45, "unenhanced_sommerfeld_coefficient_mJ_per_K2_per_mol_of_atoms": 1.05, "density_g_per_cm3": 7.92, "volume_Å3_per_atom": 12.71, "magnetic_order": "antiferromagnetic", "kind_of_order_is_decided_in_this_method": true, "net_moment_μB_per_formula_unit": 0.0, "dimensions_of_bonding": 3, "is_polar": false, "nearest_neighbours_Å": {"Mn–P": 2.3, "Mo–P": 2.46}, "neighbours": {"Mo": "5 P (1 at 2.46, 2 at 2.54 and 2 at 2.61 Å), 6 Mn at 2.75 to 2.89 Å and 4 Mo (2 at 3.05 and 2 at 3.14 Å)", "Mn": "4 P (1 at 2.30, 1 at 2.32 and 2 at 2.36 Å), 2 Mn at 2.58 Å and 6 Mo at 2.75 to 2.89 Å [MnP₄ tetrahedron, angles 93 to 117°]", "P": "4 Mn (1 at 2.30, 1 at 2.32 and 2 at 2.36 Å) and 5 Mo (1 at 2.46, 2 at 2.54 and 2 at 2.61 Å)"}, "lowest_mixture_of_other_formulas": [{"formula": "Mn2P", "space_group": "Pnma", "share_of_atoms": 0.5, "formation_energy_eV_per_atom": -0.553, "structure_is_by_analogy": true}, {"formula": "Mo3P", "space_group": "I-42m", "share_of_atoms": 0.333, "formation_energy_eV_per_atom": -0.357, "structure_is_from": "the Materials Project"}, {"formula": "MoP", "space_group": "P-6m2", "share_of_atoms": 0.167, "formation_energy_eV_per_atom": -0.709, "structure_is_from": "the Materials Project"}], "energy_above_that_mixture_meV_per_atom": 9}, "structure": {"cell": {"a": 5.844, "b": 3.699, "c": 7.053}, "sites": [["Mo", "4c", 0.0412, 0.25, 0.1687], ["Mn", "4c", 0.1385, 0.25, 0.5544], ["P", "4c", 0.2524, 0.25, 0.8664]], "relaxed_in": "r²SCAN", "before_relaxation": {"source": "a calculated one, made by putting other elements into a structure from the Materials Project or the Crystallography Open Database and relaxing it with the learned potential PET-OMat", "space_group": "Pnma", "cell": {"a": 5.919, "b": 3.676, "c": 6.809}, "sites": [["Mo", "4c", 0.025, 0.25, 0.1736], ["Mn", "4c", 0.1437, 0.25, 0.5593], ["P", "4c", 0.2684, 0.25, 0.8747]]}}, "notes_on_the_results": {"notes": ["Through its 5 P, Mo shares edges with 6 Mo and 6 Mn, and corners with 8 Mo (Mo–P–Mo 134 to 141°) and 8 Mn. Through its 4 P, Mn shares edges with 6 Mo and 2 Mn, and corners with 8 Mo and 8 Mn (Mn–P–Mn 103 to 128°).", "The Mn₂P in the mixture lies 18 meV per atom below a measured form, which is in space group P-62m (COD 1539073).", "Another structure of this formula, one built by analogy with a form of MoNiP, in space group P-62m, lies 12 meV per atom above the crystal.", "The relaxed crystal is itself among the listed phases, one built by analogy with a form of MoFeP."]}, "run_times": {"relaxation_and_ground_state": ["The learned potential PET-OMat, first guess at the structure, which DFT may not use (12 atoms): 6 s on 4 vCPUs (AMD EPYC).", "r²SCAN single point, 10 runs (12 atoms): from 7 s (60 k-points, spin-polarised) to 85 s (378 k-points, spin-polarised, light settings) on 4 vCPUs, summing to 5.3 min.", "r²SCAN single point, 14 runs (spin-polarised): from 7 s (12 atoms, 240 k-points, light settings) to 65 s (24 atoms, 168 k-points, light settings) on 16 vCPUs, summing to 4.9 min.", "r²SCAN single point (24 atoms, 160 k-points, spin-polarised, light settings): 3 s on one H100 GPU.", "r²SCAN relaxation (12 atoms, 240 k-points, spin-polarised, 8 steps): 42 s on 4 vCPUs (AMD EPYC 9R45).", "r²SCAN relaxation, 2 runs (spin-polarised): 34 s (12 atoms, 240 k-points, 7 steps) and 37 s (24 atoms, 128 k-points, 8 steps) on 16 vCPUs.", "r²SCAN single point (12 atoms, 240 k-points, spin-polarised, light settings): 97 s on 4 vCPUs (Intel Xeon Platinum 8488C).", "r²SCAN single point with band energies (12 atoms, 540 k-points, bands at 395 k-points, spin-polarised): 38 s on 16 vCPUs (Intel Xeon).", "Together these used 2.3 vCPU-hours and 3 s of an H100."]}}